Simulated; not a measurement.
{"formula": "Co2PaOsO8", "space_group": "Cmmm", "property": "electric field gradients and quadrupole couplings", "method": {"name": "r²SCAN+U (U = 2.3 eV on Co)", "program": "dft", "known_error": "These runs use the DFT code's usual PAW data, as the ground state did."}, "notes": ["The gradients are for atoms at rest. Vzz is the tensor's principal value of largest size. A coupling is the size of eQVzz/h, for the isotope's tabulated quadrupole moment Q (Stone, IAEA, INDC(NDS)-0833, 2021). A site's number counts its element's sites in the structure's order.", "Spin–orbit coupling is left out, which can move the gradients at and beside Pa and Os. In our tests it moved some heavy elements' by next to nothing, and Bi's in Bi₂Se₃ by over half.", "We haven't compared a gradient at Os with measurement, so the known error doesn't cover it.", "The gradients are those of the magnetic state, whose order, uneven filling of the orbitals or slight distortion can give a site a gradient or an asymmetry that the structure's symmetry forbids. Where it makes a site's atoms differ, the largest is given. An NQR line leaves out the hyperfine field of that order, which would split it.", "The gradient at Os depends on how its open d shell is filled, which spin–orbit coupling, left out here, can change. In our tests on four salts of Fe with nearly degenerate d orbitals, the splittings were mostly 1.6 to 3 times too large.", "The remaining notes are on the crystal's structure and ground state.", "Few compounds of Pa have been made, so a missing competing phase is likelier than usual.", "The magnetic orders were compared without spin–orbit coupling, which is strong on Os, and can change which is lowest.", "r²SCAN+U can choose the wrong magnetic order, or give one to a crystal that really has none."], "caution": "The crystal's structure or ground state is in some doubt; see the notes after the results.", "structure": {"cell": {"a": 6.512, "b": 6.571, "c": 6.581}, "sites": [["Co", "4k", 0, 0, 0.2625], ["Pa", "2b", 0.5, 0, 0], ["Os", "2c", 0.5, 0, 0.5], ["O", "4g", 0.1913, 0, 0], ["O", "4h", 0.2209, 0, 0.5], ["O", "8n", 0, 0.3034, 0.2822]], "relaxed_in": "r²SCAN+U (U = 2.3 eV on Co)", "starting_structure": "a calculated one from the Alexandria database"}, "values": {"sites": {"Co": {"Vzz_1e21_V_per_m2": -9.15, "asymmetry": 0.45, "isotope": "59Co", "quadrupole_coupling_size_MHz": 92.9, "highest_NQR_line_MHz": 19.5}, "Pa": {"Vzz_1e21_V_per_m2": null}, "Os": {"Vzz_1e21_V_per_m2": 6.74, "asymmetry": 0.31, "Vzz_axis": "along b", "isotope": "189Os", "quadrupole_coupling_size_MHz": 140, "highest_NQR_line_MHz": 71.2}, "O1": {"Vzz_1e21_V_per_m2": 2.66, "asymmetry": 0.4, "isotope": "17O", "quadrupole_coupling_size_MHz": 1.65, "highest_NQR_line_MHz": 0.48}, "O2": {"Vzz_1e21_V_per_m2": 0.59, "asymmetry": 0.69, "isotope": "17O", "quadrupole_coupling_size_MHz": 0.367, "highest_NQR_line_MHz": 0.102}, "O3": {"Vzz_1e21_V_per_m2": 6.12, "asymmetry": 0.46, "isotope": "17O", "quadrupole_coupling_size_MHz": 3.79, "highest_NQR_line_MHz": 1.09}}}, "ground_state": {"method": "r²SCAN+U", "program": "dft", "energy_above_hull_meV_per_atom": 60, "magnetic_order": "antiferromagnetic"}, "notes_on_the_results": {"notes": ["In 10²¹ V/m², Vzz comes out as +57.4 (asymmetry 0.33) at Pa. That isn't given as a value, since the f shell may be partly filled, and this calculation can't be relied on for which of its orbitals are filled.", "By Löwdin's projections in the DFT code, Os's d orbitals hold 5.53 electrons, and dxy + dx²−y² − (dxz + dyz)/2 − dz² is −0.21, with z along the axis of Vzz. These counts move charge from anions to cations, so they compare only between sites with like neighbours, and to about 0.03 electron. A positive imbalance makes Vzz more positive, but uneven p orbitals, which aren't counted, often outweigh it.", "The remaining notes are on the crystal's structure and ground state.", "The electrons with a U may settle in several states, and this is the lowest that a search found in this cell.", "The crystal has moments on Os, which has no U, and in our tests on such compounds so narrow a gap in r²SCAN+U was typically a seventh of HSE06's."]}, "run_times": {"this_property": ["r²SCAN+U single point with electric field gradients (24 atoms, 128 k-points, spin-polarised): 2.1 min on 4 vCPUs (Intel Xeon).", "r²SCAN+U single point (24 atoms, 128 k-points, spin-polarised): 21 s on 16 vCPUs (Intel Xeon).", "Together these used 14 vCPU-minutes."]}}